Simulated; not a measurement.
{"formula": "LiNbTeO6", "space_group": "R3", "property": "relaxed structure and formation energy", "method": {"name": "r²SCAN", "program": "dft", "known_error": "On oxides and halides in our tests, it missed measured formation enthalpies by 0.07 eV per atom and volumes by 1% on average. Its competing phases and elements may have used any of our builds. Put on one zero, their energies agreed within 0.13 meV per atom in nine of ten, but about one magnetic run in fifty ended in another state."}, "notes": ["A learned potential took the relaxation's first steps, and DFT finished it. No distortion of lower symmetry was looked for, except any that an order of spins or orbitals brings, so the crystal may be unstable against one.", "The values with spin–orbit coupling rest on a further run, with no atom moved. All the others leave it out.", "The hull is built from a list of measured and predicted phases of these elements, in the same method. Most of those were relaxed by a learned potential and then loosely by DFT, which in a few left the potential's cell as it was.", "In our tests the cohesive energies of 22 transition metals missed by 0.4 eV per atom on average, and a compound carries its elements' errors in proportion.", "A label such as O1 counts that element's sites, in the structure's order.", "The formation energy is relative to bcc Li, bcc Nb, trigonal Te and O₂ molecules.", "Our list of phases has no other structure of this formula, so none was compared.", "The gap in r²SCAN is typically 20 to 30% too narrow, by our tests."], "structure": {"cell": {"a": 5.124, "c": 13.467}, "sites": [["Li", "3a", 0, 0, 0], ["Nb", "3a", 0, 0, 0.2793], ["Te", "3a", 0, 0, 0.7802], ["O", "9b", 0.0138, 0.4075, 0.5365], ["O", "9b", 0.0444, 0.705, 0.3696]], "relaxed_in": "r²SCAN", "before_relaxation": {"source": "a calculated one, made by putting other elements into a structure from the Materials Project or the Crystallography Open Database and relaxing it with the learned potential PET-OMat", "space_group": "R3", "cell": {"a": 5.224, "c": 13.57}, "sites": [["Li", "3a", 0, 0, 0], ["Nb", "3a", 0, 0, 0.2742], ["Te", "3a", 0, 0, 0.775], ["O", "9b", 0.0136, 0.4091, 0.5311], ["O", "9b", 0.0454, 0.7051, 0.3642]]}}, "values": {"formation_energy_eV_per_atom": -1.997, "energy_above_hull_meV_per_atom": 0, "cohesive_energy_eV_per_atom": 5.03, "band_gap_eV": 2.91, "gap_is_direct": false, "least_direct_gap_eV": 3.23, "density_g_per_cm3": 5.26, "volume_Å3_per_atom": 11.34, "magnetic_order": "none", "formation_energy_with_spin_orbit_eV_per_atom": -1.989, "band_gap_with_spin_orbit_eV": 2.91, "least_direct_gap_with_spin_orbit_eV": 3.24, "dimensions_of_bonding": 3, "is_polar": true, "nearest_neighbours_Å": {"Te–O": 1.9, "Nb–O": 1.92, "Li–O": 1.98}, "neighbours": {"Li": "6 O (3 at 1.98 and 3 at 2.31 Å) [LiO₆ octahedron, uneven bonds, angles 69 to 114°]", "Nb": "6 O (3 at 1.92 and 3 at 2.04 Å) [NbO₆ octahedron, angles 86 to 94°]", "Te": "6 O (3 at 1.90 and 3 at 1.93 Å) [TeO₆ octahedron, angles 85 to 93°]", "O1": "1 Nb at 1.92 Å, 1 Te at 1.93 Å (Nb–O–Te 149°) and 1 Li at 2.31 Å", "O2": "1 Te at 1.90 Å, 1 Li at 1.98 Å and 1 Nb at 2.04 Å"}, "shortest_distances_of_other_pairs_Å": {"Li–Nb": 3.05}, "lowest_mixture_of_other_formulas": [{"formula": "LiNbTe3O12", "space_group": "P1", "share_of_atoms": 0.472, "formation_energy_eV_per_atom": -1.49, "structure_is_from": "the Materials Project"}, {"formula": "LiNb3O8", "space_group": "P2_1/c", "share_of_atoms": 0.333, "formation_energy_eV_per_atom": -2.864, "structure_is_from": "the Materials Project"}, {"formula": "Li2TeO4", "space_group": "P4_122", "share_of_atoms": 0.194, "formation_energy_eV_per_atom": -1.68, "structure_is_from": "the Materials Project"}], "energy_above_that_mixture_meV_per_atom": -12}, "notes_on_the_results": {"notes": ["Through its 6 O, Li shares a face with 1 Te, edges with 3 Nb, and corners with 3 Te. Through its 6 O, Nb shares edges with 3 Li, and corners with 6 Te. Through its 6 O, Te shares a face with 1 Li, and corners with 3 Li and 6 Nb.", "The relaxed crystal is itself among the listed phases, one from our own calculations.", "No moments survive from a start with parallel spins.", "The band gap is indirect, from a point near k = (0.09, 0.05, 0.17) to the zone-boundary point k = (0, 0.5, 1). The least direct gap lies at the zone-boundary point k = (0, 0.5, 1). Here k is in the reciprocal axes of the conventional cell."]}, "run_times": {"relaxation_and_ground_state": ["r²SCAN single point, 3 runs (9 atoms): from 6 s (432 k-points) to 15 s (98 k-points, spin-polarised) on 4 vCPUs, summing to 28 s.", "r²SCAN relaxation (9 atoms, 98 k-points, 8 steps): 6 s on 4 vCPUs (AMD EPYC 9R45).", "r²SCAN single point with band energies, 3 runs (9 atoms, 98 k-points): from 6 s (bands at 22 k-points) to 13 s (bands at 91 k-points) on 4 vCPUs, summing to 25 s.", "r²SCAN+SOC single point with band energies (9 atoms, 4×4×4 k-mesh, bands at 11 k-points): 16 s on 4 vCPUs (Intel Xeon 6975P-C).", "Together these used 5.0 vCPU-minutes."]}}